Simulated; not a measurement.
{"series": "Exchange of hydroxide, oxide or water for L, with a charge of 0, to give Zr(IV) with 1 × L, at a net charge of 0", "what_changes": "the ligand L", "about": "These values are gathered from the members' own records, and the series may have further members that aren't given here. A pair of members is compared in the methods that have both. The methods disagree on it if two put it in opposite orders, each by more than any stated margin, and it's otherwise too close to tell if one is within that margin. Signs are counted likewise. A percentage is null where the mean size is within the margin. Agreement between methods doesn't show that they're right.", "quantities": [{"quantity": "log₁₀ K of exchange, with 12 outer waters", "methods_and_checks": ["Single points in def2-TZVPD and SMD water, with any CCSD(T) in a local approximation (DLPNO) and near its basis limit, on B3LYP-D4's structures and vibrations of the lowest forms that a learned potential proposed, at 25 °C. Any CCSD(T) has ωB97M-V's outer waters. All methods share their arrangements, which scatter by about 6 kJ/mol a solute, so small differences between members may be chance. We found too few measured constants of this sort to check it. As a rough guide, this is the check of our binding constants. Against 553 binding constants that were measured, or follow from measured constants, ωB97M-V's values with 12 outer waters were 2.5 powers of ten off on average (50% of their mean size), with a mean error of +1.8."], "members": [{"member": "1-hydroxyethane-1,1-diphosphonate, as C₂H₈O₇P₂", "note": "[Zr(OH)₄(H₂O)₂] + C₂H₈O₇P₂ ⇌ [Zr(C₂H₅O₇P₂)(OH)(H₂O)₄] + H₂O.", "ωB97M-V": 17.2, "PBE0-D3(BJ)": 13.1, "r²SCAN-D4": 12.7}, {"member": "8-hydroxyquinolinate, as C₉H₇NO", "note": "[Zr(OH)₄(H₂O)₂] + C₉H₇NO ⇌ [Zr(C₉H₆NO)(OH)₃(H₂O)] + 2 H₂O.", "ωB97M-V": 9.5, "PBE0-D3(BJ)": 10.1, "r²SCAN-D4": 9.0}, {"member": "L-alaninate, as C₃H₇NO₂", "note": "[Zr(OH)₄(H₂O)₂] + C₃H₇NO₂ ⇌ [Zr(C₃H₆NO₂)(OH)₃(H₂O)] + 2 H₂O.", "ωB97M-V": 2.3, "PBE0-D3(BJ)": 3.1, "r²SCAN-D4": 0.6, "CCSD(T)": 2.8}, {"member": "L-aspartate, as C₄H₇NO₄", "note": "[Zr(OH)₄(H₂O)₂] + C₄H₇NO₄ ⇌ [Zr(C₄H₅NO₄)(OH)₂(H₂O)₂] + 2 H₂O.", "ωB97M-V": 7.7, "PBE0-D3(BJ)": 7.1, "r²SCAN-D4": 5.7, "CCSD(T)": 8.5}, {"member": "L-glutamate, as C₅H₉NO₄", "note": "[Zr(OH)₄(H₂O)₂] + C₅H₉NO₄ ⇌ [Zr(C₅H₈NO₄)(OH)₃(H₂O)] + 2 H₂O.", "ωB97M-V": 5.0, "PBE0-D3(BJ)": 6.0, "r²SCAN-D4": 4.5}, {"member": "L-histidinate, as C₆H₉N₃O₂", "note": "[Zr(OH)₄(H₂O)₂] + C₆H₉N₃O₂ ⇌ [Zr(C₆H₈N₃O₂)(OH)₃(H₂O)] + 2 H₂O.", "ωB97M-V": 4.0, "PBE0-D3(BJ)": 3.2, "r²SCAN-D4": 1.7}, {"member": "L-lactate, as C₃H₆O₃", "note": "[Zr(OH)₄(H₂O)₂] + C₃H₆O₃ ⇌ [Zr(C₃H₄O₃)(OH)₂(H₂O)₃] + H₂O.", "ωB97M-V": 10.1, "PBE0-D3(BJ)": 8.8, "r²SCAN-D4": 8.8, "CCSD(T)": 10.7}, {"member": "L-malate, as C₄H₆O₅", "note": "[Zr(OH)₄(H₂O)₂] + C₄H₆O₅ ⇌ [Zr(C₄H₄O₅)(OH)₂(H₂O)₂] + 2 H₂O.", "ωB97M-V": 7.9, "PBE0-D3(BJ)": 8.3, "r²SCAN-D4": 6.4, "CCSD(T)": 8.6}, {"member": "L-prolinate, as C₅H₉NO₂", "note": "[Zr(OH)₄(H₂O)₂] + C₅H₉NO₂ ⇌ [Zr(C₅H₈NO₂)(OH)₃(H₂O)] + 2 H₂O.", "ωB97M-V": 1.0, "PBE0-D3(BJ)": 1.1, "r²SCAN-D4": -0.9, "CCSD(T)": 1.4}, {"member": "L-serinate, as C₃H₇NO₃", "note": "[Zr(OH)₄(H₂O)₂] + C₃H₇NO₃ ⇌ [Zr(C₃H₆NO₃)(OH)₃(H₂O)₂] + H₂O.", "ωB97M-V": 2.6, "PBE0-D3(BJ)": 1.8, "r²SCAN-D4": 0.4}, {"member": "L-tartrate, as C₄H₆O₆", "note": "[Zr(OH)₄(H₂O)₂] + C₄H₆O₆ ⇌ [Zr(C₄H₃O₆)(OH)(H₂O)₄] + H₂O.", "ωB97M-V": 12.1, "PBE0-D3(BJ)": 9.3, "r²SCAN-D4": 10.5}, {"member": "acetate, as C₂H₄O₂", "note": "[Zr(OH)₄(H₂O)₂] + C₂H₄O₂ ⇌ [Zr(C₂H₃O₂)(OH)₃(H₂O)₂] + H₂O.", "ωB97M-V": 4.7, "PBE0-D3(BJ)": 4.6, "r²SCAN-D4": 3.7, "CCSD(T)": 4.5}, {"member": "acetohydroxamate, as C₂H₅NO₂", "note": "[Zr(OH)₄(H₂O)₂] + C₂H₅NO₂ ⇌ [Zr(C₂H₄NO₂)(OH)₃(H₂O)] + 2 H₂O.", "ωB97M-V": 7.5, "PBE0-D3(BJ)": 8.7, "r²SCAN-D4": 7.8, "CCSD(T)": 8.5}, {"member": "acetylacetonate, as C₅H₈O₂", "note": "[Zr(OH)₄(H₂O)₂] + C₅H₈O₂ ⇌ [Zr(C₅H₇O₂)(OH)₃(H₂O)] + 2 H₂O.", "ωB97M-V": 6.7, "PBE0-D3(BJ)": 9.2, "r²SCAN-D4": 9.2, "CCSD(T)": 6.2}, {"member": "ammonia, as NH₃", "note": "[Zr(OH)₄(H₂O)₂] + NH₃ ⇌ [Zr(NH₃)(OH)₄(H₂O)] + H₂O.", "ωB97M-V": 2.1, "PBE0-D3(BJ)": 1.8, "r²SCAN-D4": 0.9, "CCSD(T)": 2.2}, {"member": "benzoate, as C₇H₆O₂", "note": "[Zr(OH)₄(H₂O)₂] + C₇H₆O₂ ⇌ [Zr(C₇H₅O₂)(OH)₃(H₂O)₂] + H₂O.", "ωB97M-V": 3.6, "PBE0-D3(BJ)": 3.5, "r²SCAN-D4": 3.1}, {"member": "bicinate, as C₆H₁₃NO₄", "note": "[Zr(OH)₄(H₂O)₂] + C₆H₁₃NO₄ ⇌ [Zr(C₆H₁₀NO₄)(OH)(H₂O)₂] + 3 H₂O.", "ωB97M-V": 9.2, "PBE0-D3(BJ)": 9.3, "r²SCAN-D4": 7.8}, {"member": "citrate, as C₆H₈O₇", "note": "[Zr(OH)₄(H₂O)₂] + C₆H₈O₇ ⇌ [Zr(C₆H₅O₇)(OH)(H₂O)₄] + H₂O.", "ωB97M-V": 12.6, "PBE0-D3(BJ)": 9.1, "r²SCAN-D4": 9.4}, {"member": "dipicolinate, as C₇H₅NO₄", "note": "[Zr(OH)₄(H₂O)₂] + C₇H₅NO₄ ⇌ [Zr(C₇H₃NO₄)(OH)₂(H₂O)₂] + 2 H₂O.", "ωB97M-V": 18.0, "PBE0-D3(BJ)": 17.9, "r²SCAN-D4": 16.7}, {"member": "ethylene glycol, as C₂H₆O₂", "note": "[Zr(OH)₄(H₂O)₂] + C₂H₆O₂ ⇌ [Zr(C₂H₅O₂)(OH)₃(H₂O)] + 2 H₂O.", "ωB97M-V": 1.4, "PBE0-D3(BJ)": 2.3, "r²SCAN-D4": 1.3, "CCSD(T)": 2.1}, {"member": "ethylenediaminetetraacetate, as C₁₀H₁₆N₂O₈", "note": "[Zr(OH)₄(H₂O)₂] + C₁₀H₁₆N₂O₈ ⇌ [Zr(C₁₀H₁₂N₂O₈)(H₂O)₂] + 4 H₂O.", "ωB97M-V": 29.1, "PBE0-D3(BJ)": 28.5, "r²SCAN-D4": 25.1}, {"member": "fluoride, as HF", "note": "[Zr(OH)₄(H₂O)₂] + HF ⇌ [ZrF(OH)₃(H₂O)₂] + H₂O.", "ωB97M-V": 6.6, "PBE0-D3(BJ)": 5.4, "r²SCAN-D4": 5.0, "CCSD(T)": 6.4}, {"member": "formate, as CH₂O₂", "note": "[Zr(OH)₄(H₂O)₂] + CH₂O₂ ⇌ [Zr(CHO₂)(OH)₃(H₂O)₂] + H₂O.", "ωB97M-V": 4.9, "PBE0-D3(BJ)": 5.3, "r²SCAN-D4": 4.3, "CCSD(T)": 4.7}, {"member": "glycinate, as C₂H₅NO₂", "note": "[Zr(OH)₄(H₂O)₂] + C₂H₅NO₂ ⇌ [Zr(C₂H₄NO₂)(OH)₃(H₂O)] + 2 H₂O.", "ωB97M-V": 1.4, "PBE0-D3(BJ)": 1.9, "r²SCAN-D4": -0.4, "CCSD(T)": 1.9}, {"member": "glycolate, as C₂H₄O₃", "note": "[Zr(OH)₄(H₂O)₂] + C₂H₄O₃ ⇌ [Zr(C₂H₂O₃)(OH)₂(H₂O)₃] + H₂O.", "ωB97M-V": 10.3, "PBE0-D3(BJ)": 9.5, "r²SCAN-D4": 9.7, "CCSD(T)": 10.9}, {"member": "hexafluoroacetylacetonate, as C₅H₂F₆O₂", "note": "[Zr(OH)₄(H₂O)₂] + C₅H₂F₆O₂ ⇌ [Zr(C₅HF₆O₂)(OH)₃(H₂O)] + 2 H₂O.", "ωB97M-V": 9.9, "PBE0-D3(BJ)": 11.0, "r²SCAN-D4": 10.1}, {"member": "hydroxylamine, as NH₂OH", "note": "[Zr(OH)₄(H₂O)₂] + NH₂OH ⇌ [Zr(NH₂O)(OH)₃(H₂O)₂] + H₂O.", "ωB97M-V": 3.7, "PBE0-D3(BJ)": 3.9, "r²SCAN-D4": 3.8, "CCSD(T)": 4.1}, {"member": "iminodiacetate, as C₄H₇NO₄", "note": "[Zr(OH)₄(H₂O)₂] + C₄H₇NO₄ ⇌ [Zr(C₄H₅NO₄)(OH)₂(H₂O)₂] + 2 H₂O.", "ωB97M-V": 11.4, "PBE0-D3(BJ)": 10.6, "r²SCAN-D4": 9.1, "CCSD(T)": 12.1}, {"member": "maleate, as C₄H₄O₄", "note": "[Zr(OH)₄(H₂O)₂] + C₄H₄O₄ ⇌ [Zr(C₄H₂O₄)(OH)₂(H₂O)₂] + 2 H₂O.", "ωB97M-V": 8.2, "PBE0-D3(BJ)": 8.4, "r²SCAN-D4": 6.3, "CCSD(T)": 9.0}, {"member": "malonate, as C₃H₄O₄", "note": "[Zr(OH)₄(H₂O)₂] + C₃H₄O₄ ⇌ [Zr(C₃H₂O₄)(OH)₂(H₂O)₄].", "ωB97M-V": 10.1, "PBE0-D3(BJ)": 7.0, "r²SCAN-D4": 8.3}, {"member": "maltolate, as C₆H₆O₃", "note": "[Zr(OH)₄(H₂O)₂] + C₆H₆O₃ ⇌ [Zr(C₆H₅O₃)(OH)₃(H₂O)] + 2 H₂O.", "ωB97M-V": 7.1, "PBE0-D3(BJ)": 8.1, "r²SCAN-D4": 7.3, "CCSD(T)": 7.5}, {"member": "nitrilotriacetate, as C₆H₉NO₆", "note": "[Zr(OH)₄(H₂O)₂] + C₆H₉NO₆ ⇌ [Zr(C₆H₆NO₆)(OH)(H₂O)₃] + 2 H₂O. Its record lists a doubt.", "ωB97M-V": 21.9, "PBE0-D3(BJ)": 19.4, "r²SCAN-D4": 18.4}, {"member": "nitrite, as HNO₂", "note": "[Zr(OH)₄(H₂O)₂] + HNO₂ ⇌ [Zr(NO₂)(OH)₃(H₂O)₂] + H₂O.", "ωB97M-V": 4.5, "PBE0-D3(BJ)": 3.8, "r²SCAN-D4": 3.3, "CCSD(T)": 4.0}, {"member": "oxalate, as C₂H₂O₄", "note": "[Zr(OH)₄(H₂O)₂] + C₂H₂O₄ ⇌ [Zr(C₂O₄)(OH)₂(H₂O)₃] + H₂O.", "ωB97M-V": 15.7, "PBE0-D3(BJ)": 14.1, "r²SCAN-D4": 13.7, "CCSD(T)": 16.3}, {"member": "peroxide, as H₂O₂", "note": "[Zr(OH)₄(H₂O)₂] + H₂O₂ ⇌ [Zr(O₂)(OH)₂(H₂O)₂] + 2 H₂O.", "ωB97M-V": 0.5, "PBE0-D3(BJ)": 3.3, "r²SCAN-D4": 1.8, "CCSD(T)": 4.1}, {"member": "phenolate, as C₆H₆O", "note": "[Zr(OH)₄(H₂O)₂] + C₆H₆O ⇌ [Zr(C₆H₅O)(OH)₃(H₂O)₂] + H₂O.", "ωB97M-V": 3.2, "PBE0-D3(BJ)": 3.3, "r²SCAN-D4": 2.6, "CCSD(T)": 3.6}, {"member": "phosphate, as H₃PO₄", "note": "[Zr(OH)₄(H₂O)₂] + H₃PO₄ ⇌ [Zr(HPO₄)(OH)₂(H₂O)₃] + H₂O.", "ωB97M-V": 9.4, "PBE0-D3(BJ)": 7.7, "r²SCAN-D4": 6.8, "CCSD(T)": 10.4}, {"member": "phthalate, as C₈H₆O₄", "note": "[Zr(OH)₄(H₂O)₂] + C₈H₆O₄ ⇌ [Zr(C₈H₄O₄)(OH)₂(H₂O)₃] + H₂O.", "ωB97M-V": 9.3, "PBE0-D3(BJ)": 7.7, "r²SCAN-D4": 7.5}, {"member": "picolinate, as C₆H₅NO₂", "note": "[Zr(OH)₄(H₂O)₂] + C₆H₅NO₂ ⇌ [Zr(C₆H₄NO₂)(OH)₃(H₂O)] + 2 H₂O.", "ωB97M-V": 7.0, "PBE0-D3(BJ)": 8.1, "r²SCAN-D4": 5.9, "CCSD(T)": 8.2}, {"member": "salicylate, as C₇H₆O₃", "note": "[Zr(OH)₄(H₂O)₂] + C₇H₆O₃ ⇌ [Zr(C₇H₅O₃)(OH)₃(H₂O)₂] + H₂O.", "ωB97M-V": 6.9, "PBE0-D3(BJ)": 5.8, "r²SCAN-D4": 5.5}, {"member": "silicate, as H₄SiO₄", "note": "[Zr(OH)₄(H₂O)₂] + H₄SiO₄ ⇌ [Zr(H₃SiO₄)(OH)₃(H₂O)₂] + H₂O.", "ωB97M-V": 4.9, "PBE0-D3(BJ)": 5.0, "r²SCAN-D4": 3.8, "CCSD(T)": 5.2}, {"member": "succinate, as C₄H₆O₄", "note": "[Zr(OH)₄(H₂O)₂] + C₄H₆O₄ ⇌ [Zr(C₄H₄O₄)(OH)₂(H₂O)₂] + 2 H₂O.", "ωB97M-V": 4.3, "PBE0-D3(BJ)": 5.1, "r²SCAN-D4": 2.5, "CCSD(T)": 4.8}, {"member": "triethanolamine, as C₆H₁₅NO₃", "note": "[Zr(OH)₄(H₂O)₂] + C₆H₁₅NO₃ ⇌ [Zr(C₆H₁₂NO₃)(OH)(H₂O)] + 4 H₂O.", "ωB97M-V": 4.3, "PBE0-D3(BJ)": 7.0, "r²SCAN-D4": 4.7, "CCSD(T)": 6.5}, {"member": "urea, as CH₄N₂O", "note": "[Zr(OH)₄(H₂O)₂] + CH₄N₂O ⇌ [Zr(CH₄N₂O)(OH)₄(H₂O)] + H₂O.", "ωB97M-V": 1.1, "PBE0-D3(BJ)": 1.0, "r²SCAN-D4": 0.4, "CCSD(T)": 0.9}, {"member": "β-alaninate, as C₃H₇NO₂", "note": "[Zr(OH)₄(H₂O)₂] + C₃H₇NO₂ ⇌ [Zr(C₃H₇NO₂)(OH)₄(H₂O)] + H₂O.", "ωB97M-V": 3.8, "PBE0-D3(BJ)": 4.6, "r²SCAN-D4": 3.4, "CCSD(T)": 4.1}], "agreement": {"margin": 0.5, "all methods": {"on_each_member's_sign": {"agree": 40, "disagree": 1, "too_close_to_tell": 4}, "on_each_pair's_order": {"agree": 794, "disagree": 63, "too_close_to_tell": 133}}, "PBE0-D3(BJ) against ωB97M-V": {"on_each_member's_sign": {"agree": 44, "disagree": 0, "too_close_to_tell": 1}, "on_each_pair's_order": {"agree": 819, "disagree": 44, "too_close_to_tell": 127}, "mean_difference": -0.242, "mean_absolute_difference_as_percent_of_the_mean_size": 14.4, "mean_absolute_difference_in_changes_between_members_as_percent_of_their_mean_size": 27.3}, "r²SCAN-D4 against ωB97M-V": {"on_each_member's_sign": {"agree": 40, "disagree": 1, "too_close_to_tell": 4}, "on_each_pair's_order": {"agree": 846, "disagree": 29, "too_close_to_tell": 115}, "mean_difference": -1.26, "mean_absolute_difference_as_percent_of_the_mean_size": 19.3, "mean_absolute_difference_in_changes_between_members_as_percent_of_their_mean_size": 23.3}, "CCSD(T) against ωB97M-V": {"on_each_member's_sign": {"agree": 28, "disagree": 0, "too_close_to_tell": 1}, "on_each_pair's_order": {"agree": 340, "disagree": 7, "too_close_to_tell": 59}, "mean_difference": 0.569, "mean_absolute_difference_as_percent_of_the_mean_size": 12.3, "mean_absolute_difference_in_changes_between_members_as_percent_of_their_mean_size": 19.1}}}, {"quantity": "log₁₀ K of exchange, with no outer waters", "methods_and_checks": ["Single points in def2-TZVPD and SMD water, with any CCSD(T) in a local approximation (DLPNO) and near its basis limit, on B3LYP-D4's structures and vibrations of the lowest forms that a learned potential proposed, at 25 °C. Each species' form was chosen by ωB97M-V, allowing for outer waters, and so needn't be its lowest without them, or in another method. We found too few measured constants of this sort to check it. As a rough guide, this is the check of our binding constants. Against 553 binding constants that were measured, or follow from measured constants, ωB97M-V's values with no outer waters were 9.3 powers of ten off on average (185% of their mean size), with a mean error of +9.3."], "members": [{"member": "1-hydroxyethane-1,1-diphosphonate, as C₂H₈O₇P₂", "note": "[Zr(OH)₄(H₂O)₂] + C₂H₈O₇P₂ ⇌ [Zr(C₂H₅O₇P₂)(OH)(H₂O)₄] + H₂O.", "ωB97M-V": 19.1, "PBE0-D3(BJ)": 17.3, "r²SCAN-D4": 18.0, "LC-ωPBE-D3(BJ)": 19.4}, {"member": "8-hydroxyquinolinate, as C₉H₇NO", "note": "[Zr(OH)₄(H₂O)₂] + C₉H₇NO ⇌ [Zr(C₉H₆NO)(OH)₃(H₂O)] + 2 H₂O.", "ωB97M-V": 7.2, "PBE0-D3(BJ)": 8.0, "r²SCAN-D4": 7.4, "LC-ωPBE-D3(BJ)": 8.4}, {"member": "L-alaninate, as C₃H₇NO₂", "note": "[Zr(OH)₄(H₂O)₂] + C₃H₇NO₂ ⇌ [Zr(C₃H₆NO₂)(OH)₃(H₂O)] + 2 H₂O.", "ωB97M-V": 6.6, "PBE0-D3(BJ)": 7.0, "r²SCAN-D4": 5.4, "LC-ωPBE-D3(BJ)": 7.6, "CCSD(T)": 7.1}, {"member": "L-aspartate, as C₄H₇NO₄", "note": "[Zr(OH)₄(H₂O)₂] + C₄H₇NO₄ ⇌ [Zr(C₄H₅NO₄)(OH)₂(H₂O)₂] + 2 H₂O.", "ωB97M-V": 9.2, "PBE0-D3(BJ)": 7.7, "r²SCAN-D4": 6.8, "LC-ωPBE-D3(BJ)": 9.1, "CCSD(T)": 10.0}, {"member": "L-glutamate, as C₅H₉NO₄", "note": "[Zr(OH)₄(H₂O)₂] + C₅H₉NO₄ ⇌ [Zr(C₅H₈NO₄)(OH)₃(H₂O)] + 2 H₂O.", "ωB97M-V": 9.0, "PBE0-D3(BJ)": 8.9, "r²SCAN-D4": 8.9, "LC-ωPBE-D3(BJ)": 9.7}, {"member": "L-histidinate, as C₆H₉N₃O₂", "note": "[Zr(OH)₄(H₂O)₂] + C₆H₉N₃O₂ ⇌ [Zr(C₆H₈N₃O₂)(OH)₃] + 3 H₂O.", "ωB97M-V": 10.8, "PBE0-D3(BJ)": 11.0, "r²SCAN-D4": 8.9, "LC-ωPBE-D3(BJ)": 12.7}, {"member": "L-lactate, as C₃H₆O₃", "note": "[Zr(OH)₄(H₂O)₂] + C₃H₆O₃ ⇌ [Zr(C₃H₄O₃)(OH)₂(H₂O)₃] + H₂O.", "ωB97M-V": 5.7, "PBE0-D3(BJ)": 5.1, "r²SCAN-D4": 5.8, "LC-ωPBE-D3(BJ)": 5.4, "CCSD(T)": 6.3}, {"member": "L-malate, as C₄H₆O₅", "note": "[Zr(OH)₄(H₂O)₂] + C₄H₆O₅ ⇌ [Zr(C₄H₄O₅)(OH)₂(H₂O)₂] + 2 H₂O.", "ωB97M-V": 10.0, "PBE0-D3(BJ)": 9.9, "r²SCAN-D4": 9.6, "LC-ωPBE-D3(BJ)": 10.7, "CCSD(T)": 10.6}, {"member": "L-prolinate, as C₅H₉NO₂", "note": "[Zr(OH)₄(H₂O)₂] + C₅H₉NO₂ ⇌ [Zr(C₅H₈NO₂)(OH)₃(H₂O)] + 2 H₂O.", "ωB97M-V": 5.0, "PBE0-D3(BJ)": 5.1, "r²SCAN-D4": 3.7, "LC-ωPBE-D3(BJ)": 5.9, "CCSD(T)": 5.4}, {"member": "L-serinate, as C₃H₇NO₃", "note": "[Zr(OH)₄(H₂O)₂] + C₃H₇NO₃ ⇌ [Zr(C₃H₆NO₃)(OH)₃(H₂O)] + 2 H₂O.", "ωB97M-V": 6.5, "PBE0-D3(BJ)": 7.0, "r²SCAN-D4": 5.6, "LC-ωPBE-D3(BJ)": 7.4, "CCSD(T)": 7.0}, {"member": "L-tartrate, as C₄H₆O₆", "note": "[Zr(OH)₄(H₂O)₂] + C₄H₆O₆ ⇌ [Zr(C₄H₃O₆)(OH)(H₂O)₃] + 2 H₂O.", "ωB97M-V": 11.7, "PBE0-D3(BJ)": 10.9, "r²SCAN-D4": 11.0, "LC-ωPBE-D3(BJ)": 12.1}, {"member": "acetate, as C₂H₄O₂", "note": "[Zr(OH)₄(H₂O)₂] + C₂H₄O₂ ⇌ [Zr(C₂H₃O₂)(OH)₃(H₂O)₂] + H₂O.", "ωB97M-V": 4.7, "PBE0-D3(BJ)": 5.5, "r²SCAN-D4": 5.4, "LC-ωPBE-D3(BJ)": 5.2, "CCSD(T)": 4.6}, {"member": "acetohydroxamate, as C₂H₅NO₂", "note": "[Zr(OH)₄(H₂O)₂] + C₂H₅NO₂ ⇌ [Zr(C₂H₄NO₂)(OH)₃(H₂O)] + 2 H₂O.", "ωB97M-V": 9.4, "PBE0-D3(BJ)": 10.0, "r²SCAN-D4": 9.6, "LC-ωPBE-D3(BJ)": 10.1, "CCSD(T)": 10.4}, {"member": "acetylacetonate, as C₅H₈O₂", "note": "[Zr(OH)₄(H₂O)₂] + C₅H₈O₂ ⇌ [Zr(C₅H₇O₂)(OH)₃(H₂O)] + 2 H₂O.", "ωB97M-V": 7.7, "PBE0-D3(BJ)": 9.7, "r²SCAN-D4": 10.2, "LC-ωPBE-D3(BJ)": 7.0, "CCSD(T)": 7.1}, {"member": "ammonia, as NH₃", "note": "[Zr(OH)₄(H₂O)₂] + NH₃ ⇌ [Zr(NH₃)(OH)₄(H₂O)] + H₂O.", "ωB97M-V": 2.4, "PBE0-D3(BJ)": 3.0, "r²SCAN-D4": 2.4, "LC-ωPBE-D3(BJ)": 3.2, "CCSD(T)": 2.5}, {"member": "benzoate, as C₇H₆O₂", "note": "[Zr(OH)₄(H₂O)₂] + C₇H₆O₂ ⇌ [Zr(C₇H₅O₂)(OH)₃(H₂O)₂] + H₂O.", "ωB97M-V": 5.6, "PBE0-D3(BJ)": 6.4, "r²SCAN-D4": 6.2, "LC-ωPBE-D3(BJ)": 6.4}, {"member": "bicinate, as C₆H₁₃NO₄", "note": "[Zr(OH)₄(H₂O)₂] + C₆H₁₃NO₄ ⇌ [Zr(C₆H₁₀NO₄)(OH)(H₂O)₂] + 3 H₂O.", "ωB97M-V": 8.6, "PBE0-D3(BJ)": 8.3, "r²SCAN-D4": 7.0, "LC-ωPBE-D3(BJ)": 9.4}, {"member": "citrate, as C₆H₈O₇", "note": "[Zr(OH)₄(H₂O)₂] + C₆H₈O₇ ⇌ [Zr(C₆H₅O₇)(OH)(H₂O)₄] + H₂O.", "ωB97M-V": 11.9, "PBE0-D3(BJ)": 10.6, "r²SCAN-D4": 11.8, "LC-ωPBE-D3(BJ)": 11.6}, {"member": "dipicolinate, as C₇H₅NO₄", "note": "[Zr(OH)₄(H₂O)₂] + C₇H₅NO₄ ⇌ [Zr(C₇H₃NO₄)(OH)₂(H₂O)₂] + 2 H₂O.", "ωB97M-V": 18.7, "PBE0-D3(BJ)": 18.5, "r²SCAN-D4": 18.0, "LC-ωPBE-D3(BJ)": 19.8}, {"member": "ethylene glycol, as C₂H₆O₂", "note": "[Zr(OH)₄(H₂O)₂] + C₂H₆O₂ ⇌ [Zr(C₂H₅O₂)(OH)₃(H₂O)] + 2 H₂O.", "ωB97M-V": 1.1, "PBE0-D3(BJ)": 1.5, "r²SCAN-D4": 1.3, "LC-ωPBE-D3(BJ)": 1.8, "CCSD(T)": 1.8}, {"member": "ethylenediaminetetraacetate, as C₁₀H₁₆N₂O₈", "note": "[Zr(OH)₄(H₂O)₂] + C₁₀H₁₆N₂O₈ ⇌ [Zr(C₁₀H₁₂N₂O₈)(H₂O)₂] + 4 H₂O.", "ωB97M-V": 35.8, "PBE0-D3(BJ)": 34.9, "r²SCAN-D4": 31.9, "LC-ωPBE-D3(BJ)": 37.7}, {"member": "fluoride, as HF", "note": "[Zr(OH)₄(H₂O)₂] + HF ⇌ [ZrF(OH)₃(H₂O)₂] + H₂O.", "ωB97M-V": 11.6, "PBE0-D3(BJ)": 11.6, "r²SCAN-D4": 12.1, "LC-ωPBE-D3(BJ)": 12.2, "CCSD(T)": 11.4}, {"member": "formate, as CH₂O₂", "note": "[Zr(OH)₄(H₂O)₂] + CH₂O₂ ⇌ [Zr(CHO₂)(OH)₃(H₂O)₂] + H₂O.", "ωB97M-V": 5.9, "PBE0-D3(BJ)": 6.6, "r²SCAN-D4": 6.5, "LC-ωPBE-D3(BJ)": 6.3, "CCSD(T)": 5.7}, {"member": "glycinate, as C₂H₅NO₂", "note": "[Zr(OH)₄(H₂O)₂] + C₂H₅NO₂ ⇌ [Zr(C₂H₄NO₂)(OH)₃(H₂O)] + 2 H₂O.", "ωB97M-V": 6.9, "PBE0-D3(BJ)": 7.3, "r²SCAN-D4": 5.8, "LC-ωPBE-D3(BJ)": 7.8, "CCSD(T)": 7.4}, {"member": "glycolate, as C₂H₄O₃", "note": "[Zr(OH)₄(H₂O)₂] + C₂H₄O₃ ⇌ [Zr(C₂H₂O₃)(OH)₂(H₂O)₃] + H₂O.", "ωB97M-V": 5.8, "PBE0-D3(BJ)": 5.3, "r²SCAN-D4": 6.1, "LC-ωPBE-D3(BJ)": 5.5, "CCSD(T)": 6.4}, {"member": "hexafluoroacetylacetonate, as C₅H₂F₆O₂", "note": "[Zr(OH)₄(H₂O)₂] + C₅H₂F₆O₂ ⇌ [Zr(C₅HF₆O₂)(OH)₃(H₂O)] + 2 H₂O.", "ωB97M-V": 10.7, "PBE0-D3(BJ)": 11.0, "r²SCAN-D4": 10.8, "LC-ωPBE-D3(BJ)": 11.1}, {"member": "hydroxylamine, as NH₂OH", "note": "[Zr(OH)₄(H₂O)₂] + NH₂OH ⇌ [Zr(NH₂O)(OH)₃(H₂O)₂] + H₂O.", "ωB97M-V": 1.4, "PBE0-D3(BJ)": 2.0, "r²SCAN-D4": 2.6, "LC-ωPBE-D3(BJ)": 1.6, "CCSD(T)": 1.8}, {"member": "iminodiacetate, as C₄H₇NO₄", "note": "[Zr(OH)₄(H₂O)₂] + C₄H₇NO₄ ⇌ [Zr(C₄H₅NO₄)(OH)₂(H₂O)₂] + 2 H₂O.", "ωB97M-V": 15.1, "PBE0-D3(BJ)": 14.6, "r²SCAN-D4": 13.5, "LC-ωPBE-D3(BJ)": 15.7, "CCSD(T)": 15.8}, {"member": "maleate, as C₄H₄O₄", "note": "[Zr(OH)₄(H₂O)₂] + C₄H₄O₄ ⇌ [Zr(C₄H₂O₄)(OH)₂(H₂O)₂] + 2 H₂O.", "ωB97M-V": 8.8, "PBE0-D3(BJ)": 9.5, "r²SCAN-D4": 8.8, "LC-ωPBE-D3(BJ)": 9.7, "CCSD(T)": 9.6}, {"member": "malonate, as C₃H₄O₄", "note": "[Zr(OH)₄(H₂O)₂] + C₃H₄O₄ ⇌ [Zr(C₃H₂O₄)(OH)₂(H₂O)₃] + H₂O.", "ωB97M-V": 8.9, "PBE0-D3(BJ)": 8.8, "r²SCAN-D4": 9.2, "LC-ωPBE-D3(BJ)": 9.0, "CCSD(T)": 9.1}, {"member": "maltolate, as C₆H₆O₃", "note": "[Zr(OH)₄(H₂O)₂] + C₆H₆O₃ ⇌ [Zr(C₆H₅O₃)(OH)₃(H₂O)] + 2 H₂O.", "ωB97M-V": 8.5, "PBE0-D3(BJ)": 9.2, "r²SCAN-D4": 9.1, "LC-ωPBE-D3(BJ)": 8.9, "CCSD(T)": 9.0}, {"member": "nitrilotriacetate, as C₆H₉NO₆", "note": "[Zr(OH)₄(H₂O)₂] + C₆H₉NO₆ ⇌ [Zr(C₆H₆NO₆)(OH)(H₂O)₃] + 2 H₂O. Its record lists a doubt.", "ωB97M-V": 22.1, "PBE0-D3(BJ)": 20.9, "r²SCAN-D4": 20.3, "LC-ωPBE-D3(BJ)": 22.4}, {"member": "nitrite, as HNO₂", "note": "[Zr(OH)₄(H₂O)₂] + HNO₂ ⇌ [Zr(NO₂)(OH)₃(H₂O)₂] + H₂O.", "ωB97M-V": 4.0, "PBE0-D3(BJ)": 5.0, "r²SCAN-D4": 4.5, "LC-ωPBE-D3(BJ)": 4.6, "CCSD(T)": 3.4}, {"member": "oxalate, as C₂H₂O₄", "note": "[Zr(OH)₄(H₂O)₂] + C₂H₂O₄ ⇌ [Zr(C₂O₄)(OH)₂(H₂O)₃] + H₂O.", "ωB97M-V": 15.1, "PBE0-D3(BJ)": 14.6, "r²SCAN-D4": 14.9, "LC-ωPBE-D3(BJ)": 15.1, "CCSD(T)": 15.7}, {"member": "peroxide, as H₂O₂", "note": "[Zr(OH)₄(H₂O)₂] + H₂O₂ ⇌ [Zr(O₂)(OH)₂(H₂O)₂] + 2 H₂O.", "ωB97M-V": 1.7, "PBE0-D3(BJ)": 3.2, "r²SCAN-D4": 3.6, "LC-ωPBE-D3(BJ)": 1.9, "CCSD(T)": 5.3}, {"member": "phenolate, as C₆H₆O", "note": "[Zr(OH)₄(H₂O)₂] + C₆H₆O ⇌ [Zr(C₆H₅O)(OH)₃(H₂O)₂] + H₂O.", "ωB97M-V": 2.0, "PBE0-D3(BJ)": 2.7, "r²SCAN-D4": 2.4, "LC-ωPBE-D3(BJ)": 2.4, "CCSD(T)": 2.4}, {"member": "phosphate, as H₃PO₄", "note": "[Zr(OH)₄(H₂O)₂] + H₃PO₄ ⇌ [Zr(HPO₄)(OH)₂(H₂O)₃] + H₂O.", "ωB97M-V": 10.8, "PBE0-D3(BJ)": 10.4, "r²SCAN-D4": 10.6, "LC-ωPBE-D3(BJ)": 11.2, "CCSD(T)": 11.8}, {"member": "phthalate, as C₈H₆O₄", "note": "[Zr(OH)₄(H₂O)₂] + C₈H₆O₄ ⇌ [Zr(C₈H₄O₄)(OH)₂(H₂O)₃] + H₂O.", "ωB97M-V": 7.9, "PBE0-D3(BJ)": 7.5, "r²SCAN-D4": 8.1, "LC-ωPBE-D3(BJ)": 7.6}, {"member": "picolinate, as C₆H₅NO₂", "note": "[Zr(OH)₄(H₂O)₂] + C₆H₅NO₂ ⇌ [Zr(C₆H₄NO₂)(OH)₃(H₂O)] + 2 H₂O.", "ωB97M-V": 9.5, "PBE0-D3(BJ)": 9.6, "r²SCAN-D4": 8.4, "LC-ωPBE-D3(BJ)": 10.1, "CCSD(T)": 10.6}, {"member": "salicylate, as C₇H₆O₃", "note": "[Zr(OH)₄(H₂O)₂] + C₇H₆O₃ ⇌ [Zr(C₇H₅O₃)(OH)₃(H₂O)₂] + H₂O.", "ωB97M-V": 6.2, "PBE0-D3(BJ)": 6.7, "r²SCAN-D4": 6.6, "LC-ωPBE-D3(BJ)": 6.6}, {"member": "silicate, as H₄SiO₄", "note": "[Zr(OH)₄(H₂O)₂] + H₄SiO₄ ⇌ [Zr(H₃SiO₄)(OH)₃(H₂O)₂] + H₂O.", "ωB97M-V": 4.4, "PBE0-D3(BJ)": 4.7, "r²SCAN-D4": 4.4, "LC-ωPBE-D3(BJ)": 4.9, "CCSD(T)": 4.7}, {"member": "succinate, as C₄H₆O₄", "note": "[Zr(OH)₄(H₂O)₂] + C₄H₆O₄ ⇌ [Zr(C₄H₄O₄)(OH)₂(H₂O)₂] + 2 H₂O.", "ωB97M-V": 6.8, "PBE0-D3(BJ)": 7.2, "r²SCAN-D4": 6.3, "LC-ωPBE-D3(BJ)": 7.6, "CCSD(T)": 7.3}, {"member": "triethanolamine, as C₆H₁₅NO₃", "note": "[Zr(OH)₄(H₂O)₂] + C₆H₁₅NO₃ ⇌ [Zr(C₆H₁₂NO₃)(OH)(H₂O)] + 4 H₂O.", "ωB97M-V": 7.3, "PBE0-D3(BJ)": 8.8, "r²SCAN-D4": 7.2, "LC-ωPBE-D3(BJ)": 9.5, "CCSD(T)": 9.6}, {"member": "urea, as CH₄N₂O", "note": "[Zr(OH)₄(H₂O)₂] + CH₄N₂O ⇌ [Zr(CH₄N₂O)(OH)₄(H₂O)] + H₂O.", "ωB97M-V": 1.2, "PBE0-D3(BJ)": 1.3, "r²SCAN-D4": 1.2, "LC-ωPBE-D3(BJ)": 1.2, "CCSD(T)": 1.0}, {"member": "β-alaninate, as C₃H₇NO₂", "note": "[Zr(OH)₄(H₂O)₂] + C₃H₇NO₂ ⇌ [Zr(C₃H₇NO₂)(OH)₄(H₂O)] + H₂O.", "ωB97M-V": 3.2, "PBE0-D3(BJ)": 3.4, "r²SCAN-D4": 3.5, "LC-ωPBE-D3(BJ)": 3.3, "CCSD(T)": 3.5}], "agreement": {"margin": 0.5, "all methods": {"on_each_member's_sign": {"agree": 45, "disagree": 0}, "on_each_pair's_order": {"agree": 811, "disagree": 54, "too_close_to_tell": 125}}, "PBE0-D3(BJ) against ωB97M-V": {"on_each_member's_sign": {"agree": 45, "disagree": 0}, "on_each_pair's_order": {"agree": 870, "disagree": 8, "too_close_to_tell": 112}, "mean_difference": 0.127, "mean_absolute_difference_as_percent_of_the_mean_size": 7.2, "mean_absolute_difference_in_changes_between_members_as_percent_of_their_mean_size": 14.1}, "r²SCAN-D4 against ωB97M-V": {"on_each_member's_sign": {"agree": 45, "disagree": 0}, "on_each_pair's_order": {"agree": 855, "disagree": 28, "too_close_to_tell": 107}, "mean_difference": -0.247, "mean_absolute_difference_as_percent_of_the_mean_size": 8.8, "mean_absolute_difference_in_changes_between_members_as_percent_of_their_mean_size": 19.0}, "LC-ωPBE-D3(BJ) against ωB97M-V": {"on_each_member's_sign": {"agree": 45, "disagree": 0}, "on_each_pair's_order": {"agree": 888, "disagree": 8, "too_close_to_tell": 94}, "mean_difference": 0.54, "mean_absolute_difference_as_percent_of_the_mean_size": 7.2, "mean_absolute_difference_in_changes_between_members_as_percent_of_their_mean_size": 10.1}, "CCSD(T) against ωB97M-V": {"on_each_member's_sign": {"agree": 31, "disagree": 0}, "on_each_pair's_order": {"agree": 413, "disagree": 6, "too_close_to_tell": 46}, "mean_difference": 0.552, "mean_absolute_difference_as_percent_of_the_mean_size": 10.1, "mean_absolute_difference_in_changes_between_members_as_percent_of_their_mean_size": 17.6}}}, {"quantity": "the product's shortest bond from the centre to that ligand, in Å", "methods_and_checks": ["B3LYP-D4 in C-PCM water, with no outer waters. Each species' form was chosen by ωB97M-V, allowing for outer waters, and so needn't be its lowest without them, or in another method."], "members": [{"member": "1-hydroxyethane-1,1-diphosphonate, as C₂H₈O₇P₂", "note": "In [Zr(C₂H₅O₇P₂)(OH)(H₂O)₄].", "B3LYP-D4": 2.138}, {"member": "8-hydroxyquinolinate, as C₉H₇NO", "note": "In [Zr(C₉H₆NO)(OH)₃(H₂O)].", "B3LYP-D4": 2.111}, {"member": "L-alaninate, as C₃H₇NO₂", "note": "In [Zr(C₃H₆NO₂)(OH)₃(H₂O)].", "B3LYP-D4": 2.158}, {"member": "L-aspartate, as C₄H₇NO₄", "note": "In [Zr(C₄H₅NO₄)(OH)₂(H₂O)₂].", "B3LYP-D4": 2.138}, {"member": "L-glutamate, as C₅H₉NO₄", "note": "In [Zr(C₅H₈NO₄)(OH)₃(H₂O)].", "B3LYP-D4": 2.17}, {"member": "L-histidinate, as C₆H₉N₃O₂", "note": "In [Zr(C₆H₈N₃O₂)(OH)₃].", "B3LYP-D4": 2.194}, {"member": "L-lactate, as C₃H₆O₃", "note": "In [Zr(C₃H₄O₃)(OH)₂(H₂O)₃].", "B3LYP-D4": 2.041}, {"member": "L-malate, as C₄H₆O₅", "note": "In [Zr(C₄H₄O₅)(OH)₂(H₂O)₂].", "B3LYP-D4": 2.139}, {"member": "L-prolinate, as C₅H₉NO₂", "note": "In [Zr(C₅H₈NO₂)(OH)₃(H₂O)].", "B3LYP-D4": 2.149}, {"member": "L-serinate, as C₃H₇NO₃", "note": "In [Zr(C₃H₆NO₃)(OH)₃(H₂O)].", "B3LYP-D4": 2.162}, {"member": "L-tartrate, as C₄H₆O₆", "note": "In [Zr(C₄H₃O₆)(OH)(H₂O)₃].", "B3LYP-D4": 2.046}, {"member": "acetate, as C₂H₄O₂", "note": "In [Zr(C₂H₃O₂)(OH)₃(H₂O)₂].", "B3LYP-D4": 2.159}, {"member": "acetohydroxamate, as C₂H₅NO₂", "note": "In [Zr(C₂H₄NO₂)(OH)₃(H₂O)].", "B3LYP-D4": 2.156}, {"member": "acetylacetonate, as C₅H₈O₂", "note": "In [Zr(C₅H₇O₂)(OH)₃(H₂O)].", "B3LYP-D4": 2.174}, {"member": "ammonia, as NH₃", "note": "In [Zr(NH₃)(OH)₄(H₂O)].", "B3LYP-D4": 2.433}, {"member": "benzoate, as C₇H₆O₂", "note": "In [Zr(C₇H₅O₂)(OH)₃(H₂O)₂].", "B3LYP-D4": 2.162}, {"member": "bicinate, as C₆H₁₃NO₄", "note": "In [Zr(C₆H₁₀NO₄)(OH)(H₂O)₂].", "B3LYP-D4": 2.012}, {"member": "citrate, as C₆H₈O₇", "note": "In [Zr(C₆H₅O₇)(OH)(H₂O)₄].", "B3LYP-D4": 2.053}, {"member": "dipicolinate, as C₇H₅NO₄", "note": "In [Zr(C₇H₃NO₄)(OH)₂(H₂O)₂].", "B3LYP-D4": 2.199}, {"member": "ethylene glycol, as C₂H₆O₂", "note": "In [Zr(C₂H₅O₂)(OH)₃(H₂O)].", "B3LYP-D4": 2.041}, {"member": "ethylenediaminetetraacetate, as C₁₀H₁₆N₂O₈", "note": "In [Zr(C₁₀H₁₂N₂O₈)(H₂O)₂].", "B3LYP-D4": 2.114}, {"member": "fluoride, as HF", "note": "In [ZrF(OH)₃(H₂O)₂].", "B3LYP-D4": 1.998}, {"member": "formate, as CH₂O₂", "note": "In [Zr(CHO₂)(OH)₃(H₂O)₂].", "B3LYP-D4": 2.191}, {"member": "glycinate, as C₂H₅NO₂", "note": "In [Zr(C₂H₄NO₂)(OH)₃(H₂O)].", "B3LYP-D4": 2.161}, {"member": "glycolate, as C₂H₄O₃", "note": "In [Zr(C₂H₂O₃)(OH)₂(H₂O)₃].", "B3LYP-D4": 2.047}, {"member": "hexafluoroacetylacetonate, as C₅H₂F₆O₂", "note": "In [Zr(C₅HF₆O₂)(OH)₃(H₂O)].", "B3LYP-D4": 2.239}, {"member": "hydroxylamine, as NH₂OH", "note": "In [Zr(NH₂O)(OH)₃(H₂O)₂].", "B3LYP-D4": 2.083}, {"member": "iminodiacetate, as C₄H₇NO₄", "note": "In [Zr(C₄H₅NO₄)(OH)₂(H₂O)₂].", "B3LYP-D4": 2.178}, {"member": "maleate, as C₄H₄O₄", "note": "In [Zr(C₄H₂O₄)(OH)₂(H₂O)₂].", "B3LYP-D4": 2.07}, {"member": "malonate, as C₃H₄O₄", "note": "In [Zr(C₃H₂O₄)(OH)₂(H₂O)₃].", "B3LYP-D4": 2.148}, {"member": "maltolate, as C₆H₆O₃", "note": "In [Zr(C₆H₅O₃)(OH)₃(H₂O)].", "B3LYP-D4": 2.143}, {"member": "nitrilotriacetate, as C₆H₉NO₆", "note": "In [Zr(C₆H₆NO₆)(OH)(H₂O)₃].", "B3LYP-D4": 2.146}, {"member": "nitrite, as HNO₂", "note": "In [Zr(NO₂)(OH)₃(H₂O)₂].", "B3LYP-D4": 2.296}, {"member": "oxalate, as C₂H₂O₄", "note": "In [Zr(C₂O₄)(OH)₂(H₂O)₃].", "B3LYP-D4": 2.192}, {"member": "peroxide, as H₂O₂", "note": "In [Zr(O₂)(OH)₂(H₂O)₂].", "B3LYP-D4": 2.031}, {"member": "phenolate, as C₆H₆O", "note": "In [Zr(C₆H₅O)(OH)₃(H₂O)₂].", "B3LYP-D4": 2.043}, {"member": "phosphate, as H₃PO₄", "note": "In [Zr(HPO₄)(OH)₂(H₂O)₃].", "B3LYP-D4": 2.197}, {"member": "phthalate, as C₈H₆O₄", "note": "In [Zr(C₈H₄O₄)(OH)₂(H₂O)₃].", "B3LYP-D4": 2.141}, {"member": "picolinate, as C₆H₅NO₂", "note": "In [Zr(C₆H₄NO₂)(OH)₃(H₂O)].", "B3LYP-D4": 2.166}, {"member": "salicylate, as C₇H₆O₃", "note": "In [Zr(C₇H₅O₃)(OH)₃(H₂O)₂].", "B3LYP-D4": 2.177}, {"member": "silicate, as H₄SiO₄", "note": "In [Zr(H₃SiO₄)(OH)₃(H₂O)₂].", "B3LYP-D4": 2.064}, {"member": "succinate, as C₄H₆O₄", "note": "In [Zr(C₄H₄O₄)(OH)₂(H₂O)₂].", "B3LYP-D4": 2.09}, {"member": "triethanolamine, as C₆H₁₅NO₃", "note": "In [Zr(C₆H₁₂NO₃)(OH)(H₂O)].", "B3LYP-D4": 2.033}, {"member": "urea, as CH₄N₂O", "note": "In [Zr(CH₄N₂O)(OH)₄(H₂O)].", "B3LYP-D4": 2.29}, {"member": "β-alaninate, as C₃H₇NO₂", "note": "In [Zr(C₃H₇NO₂)(OH)₄(H₂O)].", "B3LYP-D4": 2.201}]}]}